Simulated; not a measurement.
{"material": "Cmcm CrB(010) on Fm-3m LaSb(100)", "family": "joints between two conductors", "design": {"substrate": "LaSb", "film": "CrB", "fit": 1}, "method": "One abrupt interface between two stoichiometric slabs in vacuum, at 0 K, with the film strained to the substrate. Indices are on the axes of each space group's standard setting. Each crystal was relaxed beforehand in r²SCAN+rVV10 in VASP. The learned potential PET-MAD ranked its faces and endings, and with D3 chose the arrangement, and but for magnetic metals and some other magnets set the film's thinning and inner displacements and each slab's far face, which DFT holds as they are. r²SCAN+rVV10 in our DFT code (PAW, 480 eV, dipole correction) relaxed up to 6 Å on each side of the interface, and the same atoms of each slab alone, for up to three pairs of endings. The values are those of the pair with the highest work of separation less the cost of its two cuts, which is the potential's less what the bare slabs gain in DFT.", "check_against_measurements": {"summary": "The works were compared with published values for 30 pairs. The 6 pairs of solid elements, whose values rest on estimated surface energies, were 0.27 J/m² off (root mean square), but the 24 of a metal on a carbide, nitride or boride, mostly measured as liquid drops and then raised by 28% (the median by which the solid metals' calculated surface energies exceed their liquids' measured surface tensions), were 1.3 J/m² too high on average, and their differences hardly beat predicting none (1.15 against 1.26 J/m²). The work functions of 41 faces, nearly all of elements, were 0.31 eV off, and 0.11 eV too low on average. Works between other compounds, and the distance, are unchecked. About a fifth of the library was added after this comparison: most of its magnets, ordered alloys and semimetals, every crystal of over 24 atoms, and those with Pr, Nd or a noble gas.", "properties": {"work of separation": {"bar": "missed, with an error in a change of 1.18 J/m², against a bar of 0.45 and 1.44 for predicting no change", "least_change_taken_as_resolved": "1.45 J/m²"}, "contact potential": {"bar": "missed, with an error in a change of 0.41 eV, against a bar of 0.30 and 0.82 for predicting no change", "least_change_taken_as_resolved": "0.45 eV"}}}, "warnings": ["Nothing tests how far the two crystals would react in time, or whether this interface could be grown. Other faces, endings or oxygen contents can give very different values."], "caution": "Some of these results are doubtful; see the notes after them.", "substrate": {"formula": "LaSb", "space_group": "Fm-3m", "lattice_lengths_A": [6.539, 6.539, 6.539], "face": "(100)", "cells_in_the_ending": 1, "outer_planes_before_relaxing": "LaSb, LaSb at 3.3 Å", "on_the_relaxed_bare_face": "each element's outermost atom lies at a depth of 0.0 Å for Sb and 0.1 Å for La", "bare_work_function_eV": 3.91}, "film": {"formula": "CrB", "space_group": "Cmcm", "lattice_lengths_A": [2.905, 7.79, 2.899], "face": "(010)", "cells_in_the_ending": 1, "outer_planes_before_relaxing": "Cr, B at 0.6 Å, B at 1.6 Å, Cr at 2.3 Å", "on_the_relaxed_bare_face": "each element's outermost atom lies at a depth of 0.0 Å for Cr and 0.4 Å for B", "note": "The lattice lengths are the unstrained crystal's, and the bare levels the strained film's.", "bare_work_function_eV": 4.21}, "fit": "5 cells of CrB(010) on 2 of LaSb(100), with [201] along [001], in 42.8 Å² and 76 atoms; the film is strained by +0.9% and +0.7% in the plane and −0.2% along its normal", "values": {"work_of_separation_J_per_m2": 2.41, "shortest_distance_across_A": 2.41, "contact_potential_eV": 0.3}, "standard_errors": {"contact_potential_eV": 0.06}, "definitions": {"work_of_separation_J_per_m2": "The energy to part the interface into two relaxed slabs, with the film still strained.", "shortest_distance_across_A": "The shortest distance between an atom of the substrate and one of the film.", "contact_potential_eV": "The film's work function less the substrate's, on the bare faces that join.", "standard_errors": "Rough allowances for tied endings, a field in a slab, charge in r²SCAN's bands or a semimetal's gap on the k-mesh. They aren't statistical, and leave out the method's own error."}, "search": ["the learned potential PET-MAD, with D3's dispersion, relaxed 32 placings of 2 pairs of endings, and has a work of separation of 2.48 J/m² for this one", "LaSb ends, before relaxing and in one cell of its face, in LaSb, LaSb at 3.3 Å", "CrB ends, before relaxing and in one cell of its face, in Cr, B at 0.6 Å, B at 1.6 Å, Cr at 2.3 Å"], "other_endings": ["in the same DFT with CrB ending in B, Cr at 0.6 Å, Cr at 2.3 Å, B at 2.9 Å, which ranks 0.32 J/m² behind: contact potential +1.10 eV and work of separation 1.98 J/m², with a bare work function of 5.01 eV for CrB and B–La nearest across (its joined cell's furthest atom, of B, moved 0.31 Å)"], "bonding": "shortest distance across 2.41 Å (Cr–La, the film's atom first); contacts within 1.17 times their covalent radii and 0.7 Å of both atoms' shortest: Cr–La 11.7 per nm² at 2.41–3.25 Å, Cr–Sb 9.4 per nm² at 2.73–2.74 Å, B–La 2.3 per nm² at 2.90 Å", "structure": {"cell_A": [[4.624, 4.624, 0.0], [-4.624, 4.624, 0.0], [0.0, 0.0, 35.84]], "symbols": "La Sb La Sb La Sb La Sb La Sb La Sb La Sb La Sb Cr B B Cr Cr B B Cr Cr B B Cr Cr B B Cr Cr B B Cr Cr B B Cr Cr B B Cr Cr B B Cr Cr B B Cr Cr B B Cr Cr B B Cr Cr B B Cr Cr B B Cr Cr B B Cr Cr B B Cr", "substrate_atoms": 16, "positions_from_the_learned_potential_A": [[2.31, 2.33, 7.09], [-0.0, 0.01, 6.93], [0.0, 0.01, 10.22], [2.31, 2.32, 10.25], [-2.31, 6.93, 13.5], [-0.0, 9.24, 13.41], [-0.01, 9.2, 16.6], [-2.32, 6.89, 16.75], [-2.31, 2.33, 7.09], [-0.0, 4.64, 6.93], [0.0, 4.64, 10.22], [-2.32, 2.32, 10.25], [2.31, 6.93, 13.49], [-0.0, 4.62, 13.55], [-0.0, 4.59, 16.82], [2.31, 6.9, 16.74], [1.38, 4.11, 28.91], [3.23, 5.04, 28.49], [1.84, 5.5, 27.41], [-0.93, 1.81, 26.77], [1.84, 5.5, 25.16], [-0.93, 1.8, 24.55], [2.31, 6.89, 23.53], [3.23, 5.04, 22.91], [1.39, 4.11, 21.32], [3.25, 5.03, 20.63], [1.85, 5.47, 19.66], [-0.98, 1.84, 19.09], [0.46, 1.34, 28.91], [-2.32, 6.89, 28.49], [0.92, 2.73, 27.41], [2.77, 3.65, 26.77], [0.92, 2.73, 25.16], [2.77, 3.65, 24.55], [1.38, 4.12, 23.53], [-2.32, 6.89, 22.92], [0.45, 1.32, 21.3], [-2.32, 6.89, 20.67], [0.89, 2.71, 19.67], [2.74, 3.61, 19.09], [-0.47, 7.81, 28.91], [-3.24, 4.11, 28.49], [-0.01, 9.2, 27.41], [-2.78, 5.5, 26.77], [-0.0, 9.2, 25.16], [-2.78, 5.5, 24.55], [0.46, 1.34, 23.53], [-3.24, 4.12, 22.91], [-0.46, 7.83, 21.3], [-3.26, 4.12, 20.63], [-0.0, 9.2, 19.51], [-2.75, 5.55, 19.09], [-1.39, 5.04, 28.91], [0.46, 5.96, 28.49], [-0.93, 6.43, 27.41], [0.92, 7.35, 26.77], [-0.93, 6.43, 25.16], [0.92, 7.35, 24.55], [-0.47, 7.81, 23.53], [0.46, 5.97, 22.92], [-1.4, 5.05, 21.32], [0.47, 5.99, 20.69], [-0.9, 6.45, 19.67], [0.97, 7.32, 19.09], [2.31, 6.89, 28.91], [-0.47, 3.19, 28.49], [-1.85, 3.65, 27.41], [-0.0, 4.58, 26.77], [-1.85, 3.65, 25.16], [-0.01, 4.58, 24.55], [-1.39, 5.04, 23.53], [-0.47, 3.19, 22.92], [2.31, 6.89, 21.31], [-0.48, 3.17, 20.69], [-1.86, 3.68, 19.66], [-0.0, 4.58, 19.21]], "relaxed_positions_A": [[2.31, 2.33, 7.09], [-0.0, 0.01, 6.93], [0.0, 0.01, 10.22], [2.31, 2.32, 10.25], [-2.31, 6.93, 13.5], [-0.0, 9.24, 13.42], [-0.0, 9.21, 16.64], [-2.32, 6.9, 16.78], [-2.31, 2.33, 7.09], [-0.0, 4.64, 6.93], [0.0, 4.64, 10.22], [-2.32, 2.32, 10.25], [2.31, 6.93, 13.5], [-0.0, 4.62, 13.53], [-0.0, 4.59, 16.8], [2.31, 6.9, 16.78], [1.38, 4.12, 28.93], [3.23, 5.05, 28.51], [1.85, 5.51, 27.42], [-0.93, 1.81, 26.78], [1.85, 5.51, 25.18], [-0.93, 1.81, 24.56], [2.31, 6.9, 23.55], [3.23, 5.05, 22.92], [1.4, 4.12, 21.33], [3.25, 5.04, 20.63], [1.85, 5.49, 19.64], [-0.97, 1.83, 19.11], [0.46, 1.35, 28.93], [-2.32, 6.9, 28.51], [0.92, 2.74, 27.42], [2.77, 3.66, 26.78], [0.92, 2.74, 25.18], [2.77, 3.66, 24.56], [1.38, 4.12, 23.55], [-2.32, 6.9, 22.92], [0.46, 1.33, 21.31], [-2.32, 6.9, 20.66], [0.89, 2.72, 19.64], [2.75, 3.62, 19.12], [-0.47, 7.82, 28.93], [-3.24, 4.12, 28.51], [-0.0, 9.21, 27.42], [-2.78, 5.51, 26.78], [-0.0, 9.21, 25.18], [-2.78, 5.51, 24.56], [0.46, 1.35, 23.55], [-3.24, 4.12, 22.92], [-0.46, 7.84, 21.31], [-3.25, 4.13, 20.63], [-0.0, 9.21, 19.53], [-2.76, 5.55, 19.12], [-1.39, 5.05, 28.93], [0.46, 5.97, 28.51], [-0.93, 6.43, 27.42], [0.92, 7.36, 26.78], [-0.93, 6.44, 25.18], [0.92, 7.36, 24.56], [-0.47, 7.82, 23.55], [0.46, 5.97, 22.93], [-1.4, 5.05, 21.33], [0.47, 5.99, 20.68], [-0.9, 6.45, 19.64], [0.96, 7.34, 19.11], [2.31, 6.9, 28.93], [-0.47, 3.2, 28.51], [-1.85, 3.66, 27.42], [-0.0, 4.59, 26.78], [-1.85, 3.66, 25.18], [-0.0, 4.59, 24.56], [-1.39, 5.05, 23.55], [-0.47, 3.2, 22.93], [2.31, 6.9, 21.32], [-0.48, 3.18, 20.68], [-1.86, 3.68, 19.64], [-0.0, 4.59, 19.21]], "largest_force_eV_per_A": 0.017}, "notes_on_the_results": {"warnings": ["LaSb has few states at its Fermi level, which its faces, strain or doping can therefore move, and it's calculated without spin–orbit coupling. On this k-mesh its slab shows a gap of 0.12 eV, within which that level is unsure, and the standard errors allow half of it."]}, "run_times": ["structure search with the learned potential PET-MAD and D3 (76 atoms): 134 s on 16 vCPUs (AMD EPYC).", "r²SCAN+rVV10 relaxation of a slab in our DFT code, 5 runs (16 to 76 atoms): 43 to 241 s each on 16 vCPUs (AMD EPYC, Intel Xeon).", "r²SCAN+rVV10 single point of a slab in our DFT code, 5 runs (16 to 76 atoms): 50 to 938 s each on 16 vCPUs (AMD EPYC, Intel Xeon)."]}